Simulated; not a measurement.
{"formula": "NiFe2V3(PO4)6", "space_group": "P1", "property": "magnetic ground state among collinear orders", "method": {"name": "r²SCAN+U (U = 2.4 eV on Ni, 2.5 eV on Fe and 1 eV on V)", "program": "dft", "known_error": "On oxides and halides with a U in our tests, it told rightly whether a magnet has a net moment or is an antiferromagnet in 158 of 184, missed measured ordered moments by 0.3 μB on average, and gave an order to 10 of 11 that really have none. Its competing phases and elements may have used any of our builds. Put on one zero, their energies agreed within 0.13 meV per atom in nine of ten, but about one magnetic run in fifty ended in another state."}, "notes": ["The moments are spins alone, and a site's is that within a sphere whose radius is about 0.4 of its atom's shortest bond.", "A label such as Fe2 counts that element's sites, in the structure's order.", "In our tests on oxides, the gap in r²SCAN with a U missed measured ones by 0.5 eV on average, and was about as often too wide as too narrow.", "With a U, an order of the d orbitals can distort a crystal far more than it really does."], "caution": "Some of these results are doubtful; see the notes after them.", "structure": {"cell": {"a": 8.345, "b": 8.426, "c": 8.431, "alpha": 60.79, "beta": 61.11, "gamma": 61.13}, "sites": [["Ni", "1a", 0, 0, 0], ["Fe", "1a", 0.3618, 0.3612, 0.3599], ["Fe", "1a", 0.8625, 0.8615, 0.8606], ["V", "1a", 0.2165, 0.2134, 0.2152], ["V", "1a", 0.5043, 0.5044, 0.5031], ["V", "1a", 0.7189, 0.7163, 0.7171], ["P", "1a", 0.1085, 0.3994, 0.8153], ["P", "1a", 0.3197, 0.9007, 0.6065], ["P", "1a", 0.4026, 0.8169, 0.1059], ["P", "1a", 0.607, 0.3188, 0.9018], ["P", "1a", 0.8153, 0.1073, 0.3997], ["P", "1a", 0.9036, 0.6065, 0.32], ["O", "1a", 0.0556, 0.2432, 0.8383], ["O", "1a", 0.1024, 0.4449, 0.3052], ["O", "1a", 0.126, 0.9021, 0.764], ["O", "1a", 0.1694, 0.3608, 0.9808], ["O", "1a", 0.2465, 0.8402, 0.0513], ["O", "1a", 0.2705, 0.4355, 0.617], ["O", "1a", 0.3062, 0.097, 0.4429], ["O", "1a", 0.3622, 0.9824, 0.167], ["O", "1a", 0.3773, 0.7458, 0.5261], ["O", "1a", 0.4339, 0.6204, 0.2705], ["O", "1a", 0.4437, 0.3023, 0.0991], ["O", "1a", 0.4813, 0.8625, 0.6728], ["O", "1a", 0.5263, 0.374, 0.7465], ["O", "1a", 0.6019, 0.8062, 0.9426], ["O", "1a", 0.6165, 0.2697, 0.4316], ["O", "1a", 0.6704, 0.4814, 0.864], ["O", "1a", 0.7493, 0.5223, 0.3756], ["O", "1a", 0.7651, 0.1271, 0.906], ["O", "1a", 0.8072, 0.9422, 0.5961], ["O", "1a", 0.8417, 0.055, 0.2427], ["O", "1a", 0.8627, 0.6695, 0.4828], ["O", "1a", 0.902, 0.7666, 0.13], ["O", "1a", 0.944, 0.5972, 0.8033], ["O", "1a", 0.9821, 0.1704, 0.3601]], "relaxed_in": "r²SCAN+U (U = 2.4 eV on Ni, 2.5 eV on Fe and 1 eV on V)", "starting_structure": "a calculated one from the Materials Project"}, "values": {"magnetic_order": "ferrimagnetic", "kind_of_order_is_decided_in_this_method": false, "net_moment_μB_per_formula_unit": 3.0, "magnetisation_T": 0.082, "site_moments_μB": {"Ni": 1.72, "Fe2": -3.51, "Fe1": 3.54, "V3": -0.83, "V2": 0.81, "V1": 0.82}, "list_of_orders": [{"order": "the ground state's order (spins opposed in all of the Fe2–Ni pairs at 2.83 Å, all of the V2–V3 pairs at 4.36 Å, none of the Ni–V1 pairs at 4.39 Å and all of the Fe1–V3 pairs at 4.93 Å)", "energy_meV_per_magnetic_atom": -2.7}, {"order": "spins opposed in none of the Fe2–Ni pairs at 2.83 Å, all of the V2–V3 pairs at 4.36 Å, all of the Ni–V1 pairs at 4.39 Å and none of the Fe1–V3 pairs at 4.93 Å", "energy_meV_per_magnetic_atom": -1.9}, {"order": "spins opposed in all of the Fe2–Ni pairs at 2.83 Å, all of the V2–V3 pairs at 4.36 Å, all of the Ni–V1 pairs at 4.39 Å and all of the Fe1–V3 pairs at 4.93 Å", "energy_meV_per_magnetic_atom": -1.8}, {"order": "parallel spins", "energy_meV_per_magnetic_atom": 0}, {"order": "Fe and V opposed to Ni (spins opposed in all of the Fe2–Ni pairs at 2.83 Å, none of the V2–V3 pairs at 4.36 Å, all of the Ni–V1 pairs at 4.39 Å and none of the Fe1–V3 pairs at 4.93 Å)", "energy_meV_per_magnetic_atom": 0.7}, {"order": "Fe opposed to Ni and V (spins opposed in all of the Fe2–Ni pairs at 2.83 Å, none of the V2–V3 pairs at 4.36 Å, none of the Ni–V1 pairs at 4.39 Å and all of the Fe1–V3 pairs at 4.93 Å)", "energy_meV_per_magnetic_atom": 6.2}, {"order": "Ni and Fe opposed to V (spins opposed in none of the Fe2–Ni pairs at 2.83 Å, none of the V2–V3 pairs at 4.36 Å, all of the Ni–V1 pairs at 4.39 Å and all of the Fe1–V3 pairs at 4.93 Å)", "energy_meV_per_magnetic_atom": 7.0}]}, "ground_state": {"method": "r²SCAN+U", "program": "dft", "energy_above_hull_meV_per_atom": 37}, "notes_on_the_results": {"notes": ["By their coarse meshes of k-points, the list's energies can be several meV off.", "The crystal's structure is within 0.1 Å of space group R3.", "The crystal's relaxation began in space group R3 with 36 atoms in the primitive cell, and didn't keep that symmetry.", "The magnetic order is undecided, since the lowest states are too close to rank with confidence. One of them has opposed spins and no net moment, and the values are for another. Spins are opposed in all of the Fe2–Ni pairs at 2.83 Å and in none of the Fe1–V2 pairs at 2.92 Å.", "This is the lowest state found from 65 collinear starts. The list's distances and energies, per Ni or Fe or V atom, are from rougher runs with fewer k-points, on the structure relaxed from parallel spins. With the two compared states relaxed and with the full k-points, this state lies 2.9 meV per Ni or Fe or V atom below parallel spins. The gap depends on the order: in r²SCAN+U and on the same k-points, another state, with opposed spins and no net moment, has a gap that is 0.07 eV narrower. The list leaves out further states, from −1.7 up.", "The electrons with a U may settle in several states, and this is the lowest that a search found in this cell. The orbitals with a U have less symmetry than the starting structure, and the atoms were free to follow. A run that starts from free atoms' orbitals, with high parallel spins, ends instead in another insulating state. That lies 2 meV per atom above the lowest state that a search of the orbitals finds, with both on a starting guess that a learned potential had relaxed and DFT hadn't."]}}